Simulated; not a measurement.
{"formula": "Cs2TlCa2Cl7", "space_group": "I4/mmm", "property": "refractive index and optical absorption", "method": {"name": "r²SCAN+rVV10 by independent particles, moved to HSE06's gap, without excitons, local fields, phonons or spin–orbit coupling", "program": "dft", "known_error": "In our tests on 54 crystals with direct gaps over 1.2 eV, it missed the refractive index measured below the gap by 3% on average, while Abbe numbers were about a quarter too high, and absorption near the edge was often only half the measured."}, "notes": ["If p, d or f levels of Tl form a band edge, spin–orbit coupling mixes them, which can brighten a weak or forbidden transition, though not one that parity forbids, and can shrink the spread between polarisations.", "The onsets share the error of HSE06's gap. In our tests on ten halides of Tl or Pb, HSE06 without spin–orbit coupling missed the measured gap by 0.3 eV on average, either way.", "In our tests on five halides of Tl or Pb, HSE06's gap with the coupling was 0.4 to 1.0 eV narrower than the measured one.", "Coordinates of k are in the reciprocal axes of the conventional cell.", "The remaining notes are on the crystal's structure and ground state.", "Without spin–orbit coupling, the gap in r²SCAN+rVV10 of a halide of Tl or Pb is typically about 10% too narrow.", "With spin–orbit coupling a gap in r²SCAN+rVV10 is usually too narrow, so it needn't be nearer the real one than the gap without."], "caution": "Some of these results are doubtful; see the notes after them.", "values": {"refractive_index_at_long_wavelengths": 1.69, "electronic_permittivity": 2.86, "refractive_index_at_589_nm": 1.72, "birefringence_at_long_wavelengths": 0.004, "birefringence_at_589_nm": 0.004, "abbe_number": 38, "onset_of_direct_absorption_at_1_per_μm_eV": 5.92, "onset_above_band_gap_eV": 0.12, "onset_of_direct_absorption_at_10_per_μm_eV": 6.23, "direct_absorption_at_589_nm_per_μm": 0, "efficiency_of_an_ideal_solar_cell_0.5_μm_thick_by_direct_absorption_percent": 0.0}, "structure": {"cell": {"a": 5.316, "c": 27.528}, "sites": [["Cs", "4e", 0, 0, 0.1814], ["Tl", "2a", 0, 0, 0], ["Ca", "4e", 0, 0, 0.403], ["Cl", "2b", 0, 0, 0.5], ["Cl", "4e", 0, 0, 0.3053], ["Cl", "8g", 0, 0.5, 0.0917]], "relaxed_in": "r²SCAN+rVV10", "starting_structure": "a calculated one from the Alexandria database"}, "ground_state": {"method": "r²SCAN+rVV10", "program": "dft", "energy_above_hull_meV_per_atom": 44, "magnetic_order": "none"}, "notes_on_the_results": {"notes": ["Every transition is moved up by 0.80 eV, which makes the least direct gap 5.92 eV, as in HSE06. The band gap in HSE06 is 5.80 eV, and without phonons nothing is absorbed between the two.", "The transition across r²SCAN+rVV10's least direct gap, at the zone-boundary point k = (0.5, 0, 0.5), is weak: its Kane energy 2|p|²/m is 0.65 eV, as a mean over polarisations (0.97 across c and 0.00 along c). The first transition at that point whose mean Kane energy is 1 eV or more lies 0.30 eV higher.", "Some polarisation reaches 1 per μm at 5.92 eV, and at 6.11 eV all of them do, a spread of 0.19 eV. By axis, it is first reached at 5.92 eV across c and 6.11 eV along c.", "Up to 13 eV, the mean ε₂, smoothed by 0.1 eV, has peaks of 2.6 at 7.0 eV, 4.3 at 7.7 eV and 3.4 at 9.9 eV.", "Spin–orbit coupling, which is left out, narrows the least direct gap by 0.58 eV, and may move the onsets by as much."]}, "run_times": {"this_property": ["HSE06 single point with band energies (12 atoms, 25 k-points, bands at 5 k-points): 11 s on 16 vCPUs (AMD EPYC).", "r²SCAN+rVV10 single point with independent-particle optics (12 atoms, 49 k-points, 128 bands, k·p interpolation between the k-points): 88 s on 4 vCPUs (Intel Xeon).", "r²SCAN+rVV10 single point with independent-particle optics (12 atoms, 49 k-points, 1 k-point for the optics, 47 empty bands): 42 s on 4 vCPUs (Intel Xeon).", "Together these used 12 vCPU-minutes."]}}